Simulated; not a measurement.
{"material": "amorphous La₅₂Nb₃₄Ga₁₄ oxide", "family": "optical oxide films and glasses", "design": {"base": "La", "second": "Ga", "second_percent": 14, "third": "Nb", "third_percent": 34, "fourth": null, "fourth_percent": 0}, "nominal_atomic_percent": {"Ga": 4.93, "La": 18.31, "Nb": 11.97, "O": 64.79}, "method": "One cell of this glass, which learned potentials quenched from the melt and DFT then relaxed. One cell's values scatter about the glass's. Springs kept the hot anions from pairing. So fast a quench leaves more disorder than a real glass has, and the composition may really crystallise or unmix. VASP then calculated the cells in r²SCAN+rVV10 at one k-point, without spin. A cell counts as relaxed if no force is over 0.15 eV/Å. A learned potential proposes how the ions follow a strain or a field, and directions in which it slides are pinned. That can leave one cell's modulus a fifth too high. The moduli are Voigt's averages, an upper bound. Neighbours are counted within 1.32 times the cation's usual distance to its three nearest anions, and their means are over the cations. The mean bond length averages each kind of bond's median. The formation energy is from the elements' crystals and molecules, whose runs had their own cutoff and k-meshes, with no correction. The electrons' responses are plain r²SCAN's. The spectrum is of independent electrons on a finer mesh, with the empty bands raised by HSE06's shift. Tauc's line is fitted where α is 30,000 to 200,000 per cm, and no gap is given where it ends well below the cells' lowest transitions. The index is at 633 nm, from ε∞ in a finite field, with that spectrum's dispersion.", "check_against_measurements": {"summary": "Against measurements on dense films and bulk glasses of oxides and oxynitrides, this method's mean error, and its root-mean-square error in a change, were: density 1% low and 5% (45 cases); Young's modulus 18% low and 21% (29 cases); index 1% high and 3% (34 cases); dielectric constant κ 3% low and 37% (76 cases); Tauc gap 13% low and 23% (31 cases, and 1 with no value). Over amorphous materials of all sorts, they were 1% high and 2% for 50 bond lengths, and 1% high and 13% for 53 coordination numbers. No formation energy or thermal conductivity was compared.", "properties": {"density": {"bar": "met", "least_change_taken_as_resolved": "12%"}, "Young's modulus": {"bar": "missed, with an error in a change of 21% (23% among films), against a bar of 11% and 64% for predicting no change", "least_change_taken_as_resolved": "26%"}, "refractive index": {"bar": "missed, with an error in a change of 4.1% among films, against a bar of 3.5% and 19% for predicting no change", "least_change_taken_as_resolved": "7%"}, "dielectric constant κ": {"bar": "missed, with an error in a change of 37% (45% among films), against a bar of 15% and 90% for predicting no change", "least_change_taken_as_resolved": "57%"}, "Tauc gap": {"bar": "missed, with an error in a change of 23%, against a bar of 9% and 39% for predicting no change", "least_change_taken_as_resolved": "26%"}, "mean bond length": {"bar": "missed, with an error in a change of 2.7% among films, against a bar of 2% and 22% for predicting no change", "least_change_taken_as_resolved": "4%"}, "mean coordination number": {"bar": "missed, with an error in a change of 13% (15% among films), against a bar of 10% and 69% for predicting no change", "least_change_taken_as_resolved": "17%"}}}, "known_limit": "In the comparison with measurements, five of nine films with much La or Zr had a calculated κ of 1.6 to 1.8 times the measured one, though two of LaLuO₃ had a third too little. So a rise in κ that comes from adding either may not be real.", "atoms_in_the_cell": {"Ga": 5, "La": 19, "Nb": 12, "O": 66}, "density_g_per_cm3": 5.679, "youngs_modulus_gpa": 83.461, "mean_coordination": 6.361, "mean_bond_length_angstrom": 2.288, "formation_energy_ev_per_atom": -3.252, "static_dielectric_constant": 23.122, "refractive_index": 2.093, "tauc_gap_ev": 4.493, "bulk_modulus_gpa": 66.942, "shear_modulus_gpa": 32.294, "electronic_dielectric_constant": 4.218, "hse06_gap_between_levels_at_gamma_ev": 4.293, "failures": [], "structure_from_the_learned_potential": {"cubic_cell_side_angstrom": 11.541, "positions_angstrom": {"Ga": [[4.585, 4.344, 2.42], [7.401, 4.025, 8.17], [1.647, 8.021, 5.67], [6.518, 4.272, 5.193], [2.183, 4.784, 0.622]], "La": [[0.783, 2.367, 5.3], [4.525, 5.275, 9.823], [10.858, 5.388, 6.931], [6.569, 0.904, 11.215], [1.899, 7.602, 9.033], [10.462, 2.71, 0.96], [9.583, 6.371, 3.125], [3.807, 10.811, 9.844], [0.371, 8.73, 1.09], [2.297, 10.567, 3.384], [10.248, 9.549, 8.968], [3.528, 4.945, 6.13], [7.35, 4.998, 0.455], [7.47, 7.16, 6.321], [8.369, 0.46, 6.279], [7.831, 8.907, 0.687], [1.317, 3.137, 9.144], [4.143, 7.845, 0.928], [5.278, 1.414, 4.087]], "Nb": [[3.358, 2.046, 1.093], [10.445, 9.092, 5.613], [0.911, 0.21, 11.264], [11.077, 5.896, 10.927], [6.383, 9.51, 3.888], [9.732, 11.037, 2.606], [9.557, 1.955, 9.249], [9.158, 3.146, 4.109], [6.144, 8.422, 9.542], [4.641, 10.282, 6.445], [1.502, 11.19, 7.177], [4.717, 1.993, 7.525]], "O": [[2.492, 6.378, 11.328], [8.508, 5.264, 7.436], [7.252, 11.141, 3.945], [2.101, 10.371, 0.194], [1.582, 0.129, 5.3], [1.581, 10.008, 8.732], [9.92, 7.267, 5.34], [5.038, 3.875, 4.101], [5.808, 9.172, 2.138], [5.224, 2.734, 1.559], [0.568, 9.003, 4.49], [11.313, 10.344, 6.851], [3.248, 1.251, 2.831], [5.746, 5.854, 5.748], [7.412, 2.453, 4.76], [2.747, 4.046, 2.211], [3.481, 0.114, 7.512], [7.69, 8.228, 3.981], [9.499, 0.215, 8.532], [3.181, 3.496, 11.183], [8.208, 6.782, 1.43], [2.237, 6.452, 5.175], [8.98, 3.992, 2.222], [5.316, 9.732, 8.12], [11.279, 7.795, 10.45], [10.535, 3.303, 8.456], [6.112, 7.032, 8.376], [5.387, 1.152, 9.149], [3.265, 6.037, 8.182], [5.117, 5.657, 1.332], [1.211, 3.991, 6.747], [9.931, 2.019, 5.538], [1.369, 1.666, 0.976], [11.5, 11.157, 1.995], [8.052, 2.282, 8.085], [6.603, 4.322, 9.79], [3.67, 3.263, 8.387], [5.853, 8.947, 5.726], [4.07, 8.394, 10.083], [5.986, 3.437, 6.956], [4.239, 0.704, 0.238], [6.219, 7.295, 11.099], [5.785, 0.391, 6.35], [9.809, 10.595, 4.527], [0.862, 1.323, 7.527], [3.764, 2.219, 5.868], [8.422, 11.276, 1.27], [9.456, 5.127, 10.833], [2.036, 0.889, 9.963], [2.861, 9.391, 6.282], [9.774, 9.134, 2.191], [8.038, 8.798, 9.712], [0.399, 5.577, 9.195], [8.591, 2.261, 10.907], [11.141, 1.67, 10.477], [9.748, 1.563, 2.959], [0.508, 4.255, 0.007], [4.533, 10.597, 4.372], [6.096, 10.243, 10.857], [8.159, 4.902, 4.566], [8.945, 9.341, 6.804], [11.227, 6.472, 1.25], [0.311, 7.79, 7.044], [2.415, 8.6, 2.238], [11.022, 10.527, 10.956], [10.716, 4.218, 4.433]]}}, "structure_relaxed_by_dft": {"cubic_cell_side_angstrom": 11.468, "positions_angstrom": {"Ga": [[4.536, 4.308, 2.411], [7.345, 4.021, 8.151], [1.674, 7.97, 5.582], [6.567, 4.238, 5.167], [2.125, 4.803, 0.682]], "La": [[0.985, 2.391, 5.174], [4.481, 5.269, 9.811], [10.765, 5.31, 6.856], [6.524, 0.897, 11.223], [1.863, 7.575, 8.969], [10.359, 2.735, 0.92], [9.531, 6.299, 3.098], [3.775, 10.755, 9.809], [0.385, 8.609, 1.077], [2.284, 10.546, 3.297], [10.155, 9.478, 8.901], [3.591, 4.973, 6.095], [7.262, 4.895, 0.495], [7.464, 7.14, 6.308], [8.321, 0.453, 6.233], [7.781, 8.813, 0.668], [1.311, 3.126, 9.085], [4.101, 7.823, 0.924], [5.242, 1.439, 4.08]], "Nb": [[3.287, 2.037, 1.097], [10.377, 9.046, 5.533], [0.872, 0.175, 11.219], [10.984, 5.828, 10.831], [6.343, 9.448, 3.87], [9.694, 10.957, 2.55], [9.479, 1.937, 9.183], [9.194, 3.081, 4.096], [6.09, 8.357, 9.467], [4.603, 10.247, 6.402], [1.478, 11.119, 7.12], [4.678, 1.99, 7.512]], "O": [[2.334, 6.412, 11.291], [8.471, 5.295, 7.509], [7.199, 11.083, 3.924], [2.074, 10.238, 0.15], [1.56, 0.113, 5.233], [1.504, 9.997, 8.716], [9.872, 7.21, 5.31], [5.062, 3.876, 4.078], [5.753, 9.115, 2.119], [5.208, 2.701, 1.562], [0.559, 8.942, 4.412], [11.22, 10.275, 6.785], [3.172, 1.349, 2.889], [5.788, 5.852, 5.64], [7.408, 2.433, 4.722], [2.685, 4.015, 2.257], [3.458, 0.159, 7.477], [7.668, 8.182, 3.946], [9.412, 0.199, 8.464], [3.153, 3.508, 11.171], [8.106, 6.696, 1.447], [2.467, 6.516, 4.999], [8.818, 3.926, 2.211], [5.28, 9.676, 8.074], [11.11, 7.725, 10.383], [10.461, 3.282, 8.39], [6.037, 6.955, 8.311], [5.341, 1.176, 9.129], [3.224, 6.015, 8.143], [4.977, 5.597, 1.241], [1.236, 4.018, 6.657], [9.962, 2.006, 5.5], [1.324, 1.634, 1.02], [0.007, 11.047, 1.945], [7.985, 2.27, 8.0], [6.511, 4.253, 9.766], [3.649, 3.269, 8.373], [5.814, 8.897, 5.697], [4.019, 8.318, 10.005], [5.94, 3.449, 6.91], [4.19, 0.63, 0.352], [6.163, 7.228, 11.022], [5.754, 0.427, 6.33], [9.745, 10.552, 4.466], [0.895, 1.341, 7.468], [3.69, 2.261, 5.838], [8.344, 11.198, 1.248], [9.378, 5.012, 10.784], [2.048, 0.931, 9.979], [2.819, 9.368, 6.311], [9.735, 9.042, 2.164], [7.988, 8.717, 9.617], [0.377, 5.529, 9.113], [8.501, 2.255, 10.837], [11.047, 1.612, 10.399], [9.757, 1.518, 2.907], [0.513, 4.189, 11.437], [4.478, 10.553, 4.36], [6.05, 10.161, 10.786], [8.287, 4.837, 4.699], [8.856, 9.298, 6.712], [11.161, 6.344, 1.253], [0.363, 7.699, 6.963], [2.415, 8.554, 2.246], [10.9, 10.429, 10.903], [10.774, 4.159, 4.229]]}}, "run_times": ["melt and quench on the learned potential PET-MAD-S 1.6 (with VASP's single points, to correct its pressure), 6 runs (97 to 102 atoms): 7,860 to 13,293 s each on 4 vCPUs (AMD EPYC).", "r²SCAN+rVV10 relaxation in VASP, 6 runs (97 to 102 atoms): 895 to 3,928 s each on 16 vCPUs (AMD EPYC, Intel Xeon).", "r²SCAN response to a field in VASP, 4 runs (97 to 102 atoms): 4,358 to 6,327 s each on 16 vCPUs (AMD EPYC).", "r²SCAN response to a field in VASP (again, by damped steps, as the Born charges had missed their sum rule) (102 atoms): 2,921 s on 16 vCPUs (Intel Xeon).", "r²SCAN+rVV10 force constants in VASP, 4 runs (97 to 102 atoms): 1,428 to 5,555 s each on 16 vCPUs (AMD EPYC, Intel Xeon).", "r²SCAN+rVV10 elastic constants in VASP, 6 runs (97 to 102 atoms): 3,448 to 7,439 s each on 16 vCPUs (AMD EPYC, Intel Xeon).", "HSE06 levels in VASP, 4 runs (97 to 102 atoms): 501 to 583 s each on 16 vCPUs (AMD EPYC, Intel Xeon).", "r²SCAN optical spectrum in VASP, 4 runs (97 to 102 atoms): 1,119 to 1,586 s each on 16 vCPUs (AMD EPYC, Intel Xeon)."]}